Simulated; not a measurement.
{"formula": "K2Ag4Se3", "space_group": "C2/m", "property": "orbital make-up of the electronic states", "method": {"name": "r²SCAN, with Löwdin's projections of the states", "program": "our DFT code", "known_error": "In our tests on 61 crystals, our DFT code and VASP agreed within 0.05 eV on a centre and 1 point on a share nine times in ten, but another choice of orbitals often changes a share by 10 to 60% of itself, and typically moves a centre by 0.1 eV, or by 0.3 for an early metal's d and 0.7 for a metal's p."}, "notes": ["Our DFT code projects the states on free atoms' orbitals, made orthogonal by Löwdin's method, and our own script averages over energy, so counts and shares are approximate.", "A shell's centre is the mean energy of the middle 80% of its filled states, over all its element's atoms, and its marks are the means around their 10% and 90% points. Its count includes its share of the bonds, so a formally empty shell has one too.", "Energies are from the valence-band top, and states are counted down to −12 eV, or −17 for K 3p and Se 4p. A shell may have gaps between its marks, so its centre is a mean and needn't be a level. Weight in a distant band can pull a mark far out, and the centre too.", "The shares of the highest filled and the lowest empty state are means over any states that are degenerate with them. Those within 0.3 eV can differ, since a flatter band nearby can outweigh that state.", "These states are calculated without spin–orbit coupling, which would split Se 4p.", "The remaining notes are on the crystal's structure and ground state.", "r²SCAN puts Cu's and Ag's filled d levels too high, so such a compound's gap is typically 0.6 to 1.1 eV too narrow, and can close."], "caution": "Some of these results are doubtful; see the notes after them.", "values": {"filled_shells": {"K 3p": {"electrons_per_atom": 6.0, "centre_eV": -14.2, "lower_mark_eV": -14.4, "upper_mark_eV": -13.9}, "Ag 4d": {"electrons_per_atom": 9.8, "centre_eV": -4.18, "lower_mark_eV": -5.2, "upper_mark_eV": -2.7}, "Se 4p": {"electrons_per_atom": 5.0, "centre_eV": -2.58, "lower_mark_eV": -5.3, "upper_mark_eV": -0.9}}, "shares_within_0.3_eV_of_the_valence_band_top_percent": {"Se 4p": 71, "Ag 4d": 25, "the rest": 4}, "shares_within_0.3_eV_of_the_conduction_band_bottom_percent": {"Se 4p": 42, "Ag 4d": 8, "the rest": 50}, "shares_of_the_highest_filled_state_percent": {"Se 4p": 74, "Ag 4d": 25, "the rest": 1}, "shares_of_the_lowest_empty_state_percent": {"Se 4p": 34, "Ag 4d": 8, "the rest": 58}}, "structure": {"cell": {"a": 18.041, "b": 4.433, "c": 11.891, "beta": 108.21}, "sites": [["K", "4i", 0.1641, 0, 0.3384], ["K", "4i", 0.3142, 0, 0.1577], ["Ag", "4i", 0.084, 0, 0.5799], ["Ag", "4i", 0.0879, 0, 0.0167], ["Ag", "4i", 0.4812, 0, 0.8709], ["Ag", "4i", 0.4908, 0, 0.6223], ["Se", "4i", 0.0338, 0, 0.7769], ["Se", "4i", 0.3372, 0, 0.8839], ["Se", "4i", 0.3537, 0, 0.4592]], "relaxed_in": "r²SCAN", "starting_structure": "a measured one from the Crystallography Open Database"}, "ground_state": {"method": "r²SCAN", "program": "our DFT code", "energy_above_hull_meV_per_atom": 0, "magnetic_order": "none"}, "notes_on_the_results": {"notes": ["The highest energy at which K 3p holds most of the states is −13.95 eV, and the next band begins 0.60 eV above that.", "The rest of the states lies in shells that aren't named, such as most elements' outer s, or in no orbital, as between the atoms. At the conduction-band bottom it is so large that the named shells are a poor description. Most metals' empty p shells aren't projected on, so their neighbours' counts and shares take in part of that weight."]}, "run_times": {"this_property": ["Our DFT code, r²SCAN single point with density of states (18 atoms, 147 k-points, 845-point k-mesh for the density of states): 1.7 min on 16 vCPUs (AMD EPYC)."]}}